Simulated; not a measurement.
{"formula": "BaCu2(TeO3)2Cl2", "space_group": "P2_1", "property": "Bader charges", "method": {"name": "r²SCAN+U (U = 3 eV on Cu), with Bader's analysis of the density", "program": "our DFT code", "known_error": "In our tests on over 100 crystals, our DFT code's and VASP's mean charges of an element differed by 0.01 e in the median, and by about 0.3 e at most, in perchlorates, where our DFT code's match a calculation with all the electrons."}, "notes": ["Sites are numbered by element in the order of the structure's list, and are given only where an element's atoms differ by 0.05 e or more.", "A Bader charge is not an oxidation state: in a salt it's usually smaller, and in an alloy it also counts how the atoms share the space.", "Our own script averages the atoms' charges, and gives any maximum of the density on a bond between two like atoms of a non-metal or metalloid to those atoms.", "The values leave out spin–orbit coupling.", "The remaining notes are on the crystal's structure and ground state.", "In our tests on ten oxides and oxychlorides of divalent Cu, the gap in r²SCAN with a U missed measured ones by 0.4 eV on average, and was from 1.0 too narrow to 0.4 too wide.", "r²SCAN+U can choose the wrong magnetic order, or give one to a crystal that really has none."], "structure": {"cell": {"a": 7.452, "b": 7.487, "c": 8.291, "beta": 97.6}, "sites": [["Ba", "2a", 0.137, 0, 0.0688], ["Cu", "2a", 0.3095, 0.0287, 0.5981], ["Cu", "2a", 0.3604, 0.5014, 0.0873], ["Te", "2a", 0.1321, 0.3719, 0.3914], ["Te", "2a", 0.3427, 0.6517, 0.7673], ["Cl", "2a", 0.1146, 0.2572, 0.7629], ["Cl", "2a", 0.4495, 0.7317, 0.376], ["O", "2a", 0.1221, 0.845, 0.6317], ["O", "2a", 0.1542, 0.3878, 0.1678], ["O", "2a", 0.1862, 0.1267, 0.3985], ["O", "2a", 0.1989, 0.6638, 0.9409], ["O", "2a", 0.4466, 0.8857, 0.767], ["O", "2a", 0.4763, 0.0679, 0.0668]], "relaxed_in": "r²SCAN+U (U = 3 eV on Cu)", "starting_structure": "a calculated one from the Materials Project"}, "values": {"mean_charges_e": {"Ba": 1.67, "Cu": 1.21, "Te": 2.34, "Cl": -0.72, "O": -1.22}, "charges_of_unlike_sites_e": {"Cl1": -0.77, "Cl2": -0.68}, "mean_basin_volumes_Å3": {"Ba": 24.4, "Cu": 11.0, "Te": 18.8, "Cl": 29.0, "O": 14.5}}, "ground_state": {"method": "r²SCAN+U", "program": "our DFT code", "energy_above_hull_meV_per_atom": 0, "magnetic_order": "ferrimagnetic"}, "notes_on_the_results": {"notes": ["The remaining notes are on the crystal's structure and ground state.", "Its opposed Cu moments are equal, as in an antiferromagnet, and it counts as ferrimagnetic only because no symmetry relates their sites."]}, "run_times": {"this_property": ["Our DFT code, r²SCAN+U single point with Bader charges (26 atoms, 96 k-points, spin-polarised): 2.2 min on 16 vCPUs (AMD EPYC)."]}}